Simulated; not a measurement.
{"material": "monolayer PdS₂ on RuO₂(110)", "family": "contacts to monolayer semiconductors", "design": {"channel": "PdS2", "contact": "RuO2", "face": null}, "system": "monolayer PdS₂ on RuO₂(110)", "channel": "PdS₂", "contact": "RuO₂", "contact_structure": "rutile", "contact_face": "(110)", "method": "One unstrained sheet on a slab of the contact, relaxed in r²SCAN+rVV10 by our DFT code, with 0.1 eV of Gaussian smearing, from a structure that the learned potential PET-MAD had chosen and relaxed. The free sheet's HSE06 band edges, with spin–orbit shifts from r²SCAN in VASP, are placed by the electrostatic potential at the sheet's innermost atoms. The values are the cells' weighted mean.", "check_against_measurements": {"summary": "Against published spectra of 18 monolayers on clean conductors (such as those of Bruix et al.), hole barriers were 0.20 eV off (root mean square, and 0.64 at worst), and the change from one channel to another 0.13 eV off, while three monolayer transistors' electron barriers (Xing et al. and Liu et al.) were 0.16 to 0.63 eV under the calculated ones. The change from one contact to another is much less sure: in those spectra it was 0.23 eV off, no better than predicting no change (0.20), and in devices, mostly of thicker flakes that were calculated as one sheet, it was 0.34 eV off against 0.42, a gain that rests on one laboratory's series, with only 5 of 14 large calculated changes measured at half their size or more. One more measured contact gave no result, as its relaxation didn't settle. A later comparison, with one spectrum each of MoSSe, WSSe, PtTe₂, phosphorene, arsenene and PbI₂ (such as that of Sakano et al.), was worse: their hole barriers were 0.38 eV off (0.73 for phosphorene), and a change of channel 0.41 eV, against 0.73 for predicting none. Beyond those, only the dichalcogenides of Mo and W, PtSe₂, InSe and GaSe were compared. The other properties, the metallic compounds and most of the other contacts weren't.", "properties": {"electron barrier": {"bar": "missed, with an error of 0.23 eV in a change of contact in spectra, against 0.20 for predicting no change, though it met the bar in devices and, over all the spectra, for a change of channel", "least_change_taken_as_resolved": "0.45 eV"}, "hole barrier": {"bar": "missed, with an error of 0.23 eV in a change of contact in spectra, against 0.20 for predicting no change, though it met the bar in devices and, over all the spectra, for a change of channel", "least_change_taken_as_resolved": "0.45 eV"}}, "failed": {"a barrier's change between two contacts, against spectra": "an error in a change of 0.23 eV, against a bar of 0.40 and 0.20 for predicting no change, though it beat that against devices"}}, "limits": "This is an ideal, clean and static contact to an undoped sheet, unlike a metal that is evaporated straight onto one. The free sheet's edges are moved rigidly, which leaves out the contact's screening of the gap and the mixing of their states. Barriers read from transistors can be far lower. Only pure Fe, Co and Ni have spin, and no charge density wave is looked for, though a contact's free top layer can relax into one. The sheet can shift one thin slab's work function by up to about 0.3 eV.", "definitions": "The electron barrier is the sheet's conduction edge less the Fermi level, and the hole barrier the Fermi level less its valence edge. The spacing is between the two facing planes of atoms. The work of separation parts the two without letting either relax.", "free_sheet": {"structure": "pentagonal", "lattice_A": [5.407, 5.526], "ionisation_energy_eV": 6.224, "electron_affinity_eV": 3.987}, "values": {"electron_barrier_eV": 1.206, "hole_barrier_eV": 1.031, "work_function_of_slab_underside_eV": 5.474, "vacuum_level_change_on_adding_sheet_eV": -0.25, "rigid_work_of_separation_J_per_m2": 0.537, "spacing_between_outer_planes_A": 2.014}, "cells": [{"contact_thickness": "9 planes", "contact_strains": [-0.0154, -0.0328], "area_A2": 149.4, "weight": 0.5, "values": {"electron_barrier_eV": 1.206, "hole_barrier_eV": 1.031, "work_function_of_slab_underside_eV": 5.471, "vacuum_level_change_on_adding_sheet_eV": -0.247, "rigid_work_of_separation_J_per_m2": 0.542, "spacing_between_outer_planes_A": 2.008}, "largest_force_eV_per_A": 0.03, "structure_from_learned_potential": {"cell_A": [[-10.814, 5.526, 0.0], [-5.407, -11.052, 0.0], [0.0, 0.0, 26.341]], "symbols": ["S", "S", "Pd", "Pd", "S", "S", "S", "S", "Pd", "Pd", "S", "S", "S", "S", "Pd", "Pd", "S", "S", "S", "S", "Pd", "Pd", "S", "S", "S", "S", "Pd", "Pd", "S", "S", "O", "O", "O", "O", "O", "O", "O", "O", "O", "O", "O", "O", "O", "O", "O", "O", "O", "O", "O", "O", "O", "O", "O", "O", "Ru", "Ru", "Ru", "Ru", "Ru", "Ru", "Ru", "Ru", "Ru", "Ru", "Ru", "Ru", "Ru", "Ru", "Ru", "Ru", "O", "O", "O", "O", "O", "O", "O", "O", "O", "O", "O", "O", "O", "O", "O", "O", "O", "O", "O", "O", "O", "O", "O", "O", "O", "O", "O", "O", "O", "O", "O", "O", "Ru", "Ru", "Ru", "Ru", "Ru", "Ru", "Ru", "Ru", "Ru", "Ru", "Ru", "Ru", "Ru", "Ru", "Ru", "Ru", "O", "O", "O", "O", "O", "O", "O", "O", "O", "O", "O", "O", "O", "O", "O", "O", "O", "O", "O", "O", "O", "O", "O", "O", "O", "O", "O", "O", "O", "O", "O", "O", "Ru", "Ru", "Ru", "Ru", "Ru", "Ru", "Ru", "Ru", "Ru", "Ru", "Ru", "Ru", "Ru", "Ru", "Ru", "Ru", "O", "O", "O", "O", "O", "O", "O", "O"], "positions_A": [[-19.586, -1.399, 18.498], [-18.036, 1.264, 18.909], [-17.358, -0.84, 18.231], [-14.623, 1.927, 18.636], [-16.739, 2.58, 17.998], [-15.161, -0.219, 17.96], [-19.568, 3.995, 19.067], [-17.892, 6.846, 19.341], [-17.388, 4.677, 18.621], [-14.679, 7.421, 18.24], [-16.907, 7.912, 17.785], [-15.233, 5.215, 17.896], [-14.052, -1.458, 19.204], [-12.451, 1.317, 19.195], [-11.951, -0.812, 18.45], [-9.204, 1.961, 18.634], [-11.362, 2.571, 17.907], [-9.783, -0.148, 17.91], [-14.068, 4.103, 19.224], [-12.526, 6.911, 19.019], [-11.927, 4.714, 18.552], [-9.186, 7.451, 18.512], [-11.307, 8.039, 17.767], [-9.732, 5.265, 18.036], [-8.528, 4.107, 19.274], [-6.982, 6.811, 18.978], [-6.544, 4.66, 18.189], [-3.859, 7.48, 18.026], [-6.079, 8.097, 17.586], [-4.453, 5.368, 17.161], [-10.818, -1.403, 15.71], [-8.112, 4.122, 15.772], [-8.122, -2.767, 15.802], [-5.358, 2.872, 15.711], [-5.428, -4.227, 15.73], [-2.705, 1.392, 15.774], [-2.645, -5.44, 15.759], [-0.009, 0.01, 15.741], [-11.323, 1.023, 14.589], [-14.044, -4.501, 14.627], [-8.635, -0.371, 14.612], [-11.391, -5.869, 14.561], [-5.942, -1.757, 14.631], [-8.613, -7.289, 14.588], [-3.232, -3.109, 14.618], [-5.94, -8.655, 14.58], [-13.001, -2.381, 14.608], [-10.268, 3.118, 14.606], [-10.282, -3.792, 14.602], [-7.56, 1.736, 14.631], [-7.592, -5.188, 14.644], [-4.883, 0.371, 14.611], [-4.859, -6.55, 14.622], [-2.175, -1.028, 14.627], [-12.17, -0.677, 14.593], [-9.455, 4.834, 14.61], [-9.452, -2.089, 14.596], [-6.775, 3.471, 14.577], [-6.779, -3.477, 14.62], [-4.04, 2.07, 14.582], [-4.036, -4.826, 14.609], [-1.365, 0.69, 14.619], [-9.445, 1.376, 14.483], [-12.167, -4.117, 14.485], [-6.758, -0.013, 14.483], [-9.487, -5.564, 14.622], [-4.06, -1.374, 14.491], [-6.747, -6.909, 14.478], [-1.34, -2.767, 14.498], [-4.06, -8.294, 14.479], [-10.814, -1.382, 13.296], [-8.11, 4.145, 13.296], [-8.11, -2.763, 13.296], [-5.407, 2.763, 13.296], [-5.407, -4.145, 13.296], [-2.704, 1.382, 13.296], [-2.704, -5.526, 13.296], [0.0, 0.0, 13.296], [-12.166, -4.145, 12.608], [-9.462, 1.382, 12.608], [-9.462, -5.526, 12.608], [-6.759, 0.0, 12.608], [-6.759, -6.908, 12.608], [-4.055, -1.382, 12.608], [-4.055, -8.289, 12.608], [-1.352, -2.763, 12.608], [-12.692, -1.766, 11.352], [-9.988, 3.76, 11.352], [-9.988, -3.148, 11.352], [-7.285, 2.378, 11.352], [-7.285, -4.529, 11.352], [-4.581, 0.997, 11.352], [-4.581, -5.911, 11.352], [-1.878, -0.384, 11.352], [-14.343, -5.142, 11.352], [-11.64, 0.384, 11.352], [-11.64, -6.523, 11.352], [-8.936, -0.997, 11.352], [-8.936, -7.905, 11.352], [-6.233, -2.378, 11.352], [-6.233, -9.286, 11.352], [-3.529, -3.76, 11.352], [-13.518, -3.454, 11.352], [-10.814, 2.072, 11.352], [-10.814, -4.835, 11.352], [-8.11, 0.691, 11.352], [-8.11, -6.217, 11.352], [-5.407, -0.691, 11.352], [-5.407, -7.598, 11.352], [-2.704, -2.072, 11.352], [-10.814, -1.382, 11.352], [-8.11, 4.145, 11.352], [-8.11, -2.763, 11.352], [-5.407, 2.763, 11.352], [-5.407, -4.145, 11.352], [-2.704, 1.382, 11.352], [-2.704, -5.526, 11.352], [0.0, 0.0, 11.352], [-12.166, -4.145, 10.071], [-9.462, 1.382, 10.071], [-9.462, -5.526, 10.071], [-6.759, 0.0, 10.071], [-6.759, -6.908, 10.071], [-4.055, -1.382, 10.071], [-4.055, -8.289, 10.071], [-1.352, -2.763, 10.071], [-8.11, 4.145, 9.431], [-10.814, -1.382, 9.431], [-5.407, 2.763, 9.431], [-8.11, -2.763, 9.431], [-2.704, 1.382, 9.431], [-5.407, -4.145, 9.431], [0.0, 0.0, 9.431], [-2.704, -5.526, 9.431], [-14.044, -4.529, 8.081], [-11.34, 0.997, 8.081], [-11.34, -5.911, 8.081], [-8.636, -0.384, 8.081], [-8.636, -7.292, 8.081], [-5.933, -1.766, 8.081], [-5.933, -8.674, 8.081], [-3.23, -3.148, 8.081], [-10.288, 3.148, 8.081], [-12.991, -2.378, 8.081], [-7.584, 1.766, 8.081], [-10.288, -3.76, 8.081], [-4.881, 0.384, 8.081], [-7.584, -5.142, 8.081], [-2.178, -0.997, 8.081], [-4.881, -6.523, 8.081], [-9.462, 4.835, 8.148], [-12.166, -0.691, 8.148], [-6.759, 3.454, 8.148], [-9.462, -2.072, 8.148], [-4.055, 2.072, 8.148], [-6.759, -3.454, 8.148], [-1.352, 0.691, 8.148], [-4.055, -4.835, 8.148], [-12.166, -4.145, 8.148], [-9.462, 1.382, 8.148], [-9.462, -5.526, 8.148], [-6.759, 0.0, 8.148], [-6.759, -6.908, 8.148], [-4.055, -1.382, 8.148], [-4.055, -8.289, 8.148], [-1.352, -2.763, 8.148], [-8.11, 4.145, 7.0], [-10.814, -1.382, 7.0], [-5.407, 2.763, 7.0], [-8.11, -2.763, 7.0], [-2.704, 1.382, 7.0], [-5.407, -4.145, 7.0], [0.0, 0.0, 7.0], [-2.704, -5.526, 7.0]]}, "structure_after_dft": {"cell_A": [[-10.814, 5.526, 0.0], [-5.407, -11.052, 0.0], [0.0, 0.0, 26.341]], "symbols": ["S", "S", "Pd", "Pd", "S", "S", "S", "S", "Pd", "Pd", "S", "S", "S", "S", "Pd", "Pd", "S", "S", "S", "S", "Pd", "Pd", "S", "S", "S", "S", "Pd", "Pd", "S", "S", "O", "O", "O", "O", "O", "O", "O", "O", "O", "O", "O", "O", "O", "O", "O", "O", "O", "O", "O", "O", "O", "O", "O", "O", "Ru", "Ru", "Ru", "Ru", "Ru", "Ru", "Ru", "Ru", "Ru", "Ru", "Ru", "Ru", "Ru", "Ru", "Ru", "Ru", "O", "O", "O", "O", "O", "O", "O", "O", "O", "O", "O", "O", "O", "O", "O", "O", "O", "O", "O", "O", "O", "O", "O", "O", "O", "O", "O", "O", "O", "O", "O", "O", "Ru", "Ru", "Ru", "Ru", "Ru", "Ru", "Ru", "Ru", "Ru", "Ru", "Ru", "Ru", "Ru", "Ru", "Ru", "Ru", "O", "O", "O", "O", "O", "O", "O", "O", "O", "O", "O", "O", "O", "O", "O", "O", "O", "O", "O", "O", "O", "O", "O", "O", "O", "O", "O", "O", "O", "O", "O", "O", "Ru", "Ru", "Ru", "Ru", "Ru", "Ru", "Ru", "Ru", "Ru", "Ru", "Ru", "Ru", "Ru", "Ru", "Ru", "Ru", "O", "O", "O", "O", "O", "O", "O", "O"], "positions_A": [[-19.759, -1.444, 18.6], [-18.226, 1.228, 18.998], [-17.545, -0.873, 18.311], [-14.792, 1.897, 18.579], [-16.939, 2.54, 18.046], [-15.378, -0.236, 17.925], [-19.774, 3.989, 19.052], [-18.099, 6.812, 19.312], [-17.579, 4.649, 18.64], [-14.85, 7.385, 18.278], [-17.07, 7.867, 17.798], [-15.431, 5.191, 17.895], [-14.174, -1.475, 19.09], [-12.594, 1.288, 18.988], [-12.105, -0.842, 18.246], [-9.371, 1.941, 18.501], [-11.526, 2.573, 17.706], [-9.907, -0.172, 17.796], [-14.219, 4.052, 19.166], [-12.698, 6.854, 19.064], [-12.091, 4.682, 18.481], [-9.347, 7.439, 18.48], [-11.49, 8.021, 17.822], [-9.9, 5.265, 18.014], [-8.713, 4.066, 19.23], [-7.14, 6.791, 18.881], [-6.722, 4.627, 18.15], [-4.023, 7.432, 18.038], [-6.222, 8.024, 17.443], [-4.578, 5.306, 17.23], [-10.827, -1.424, 15.636], [-8.117, 4.132, 15.865], [-8.123, -2.768, 15.895], [-5.36, 2.847, 15.651], [-5.413, -4.169, 15.64], [-2.718, 1.374, 15.896], [-2.652, -5.472, 15.864], [-0.021, -0.004, 15.631], [-11.334, 1.016, 14.572], [-14.046, -4.498, 14.614], [-8.634, -0.373, 14.591], [-11.386, -5.875, 14.556], [-5.954, -1.754, 14.609], [-8.625, -7.285, 14.582], [-3.225, -3.119, 14.604], [-5.954, -8.656, 14.582], [-13.008, -2.373, 14.567], [-10.261, 3.124, 14.585], [-10.273, -3.785, 14.585], [-7.564, 1.747, 14.603], [-7.598, -5.176, 14.632], [-4.872, 0.372, 14.585], [-4.863, -6.541, 14.609], [-2.185, -1.024, 14.613], [-12.198, -0.664, 14.592], [-9.419, 4.821, 14.612], [-9.415, -2.105, 14.597], [-6.791, 3.483, 14.583], [-6.82, -3.45, 14.627], [-4.005, 2.055, 14.605], [-3.999, -4.847, 14.622], [-1.422, 0.711, 14.632], [-9.45, 1.375, 14.478], [-12.164, -4.112, 14.498], [-6.754, -0.002, 14.47], [-9.486, -5.553, 14.571], [-4.065, -1.382, 14.488], [-6.757, -6.906, 14.478], [-1.337, -2.764, 14.512], [-4.066, -8.288, 14.471], [-10.814, -1.382, 13.29], [-8.11, 4.145, 13.29], [-8.11, -2.763, 13.29], [-5.407, 2.763, 13.29], [-5.407, -4.145, 13.29], [-2.704, 1.382, 13.29], [-2.704, -5.526, 13.29], [0.0, 0.0, 13.29], [-12.166, -4.145, 12.605], [-9.462, 1.382, 12.605], [-9.462, -5.526, 12.605], [-6.759, 0.0, 12.605], [-6.759, -6.908, 12.605], [-4.055, -1.382, 12.605], [-4.055, -8.289, 12.605], [-1.352, -2.763, 12.605], [-12.692, -1.766, 11.358], [-9.988, 3.76, 11.358], [-9.988, -3.148, 11.358], [-7.285, 2.378, 11.358], [-7.285, -4.529, 11.358], [-4.581, 0.997, 11.358], [-4.581, -5.911, 11.358], [-1.878, -0.384, 11.358], [-14.343, -5.142, 11.358], [-11.64, 0.384, 11.358], [-11.64, -6.523, 11.358], [-8.936, -0.997, 11.358], [-8.936, -7.905, 11.358], [-6.233, -2.378, 11.358], [-6.233, -9.286, 11.358], [-3.529, -3.76, 11.358], [-13.518, -3.454, 11.355], [-10.814, 2.072, 11.355], [-10.814, -4.835, 11.355], [-8.11, 0.691, 11.355], [-8.11, -6.217, 11.355], [-5.407, -0.691, 11.355], [-5.407, -7.598, 11.355], [-2.704, -2.072, 11.355], [-10.814, -1.382, 11.355], [-8.11, 4.145, 11.355], [-8.11, -2.763, 11.355], [-5.407, 2.763, 11.355], [-5.407, -4.145, 11.355], [-2.704, 1.382, 11.355], [-2.704, -5.526, 11.355], [0.0, 0.0, 11.355], [-12.166, -4.145, 10.078], [-9.462, 1.382, 10.078], [-9.462, -5.526, 10.078], [-6.759, 0.0, 10.078], [-6.759, -6.908, 10.078], [-4.055, -1.382, 10.078], [-4.055, -8.289, 10.078], [-1.352, -2.763, 10.078], [-8.11, 4.145, 9.457], [-10.814, -1.382, 9.457], [-5.407, 2.763, 9.457], [-8.11, -2.763, 9.457], [-2.704, 1.382, 9.457], [-5.407, -4.145, 9.457], [0.0, 0.0, 9.457], [-2.704, -5.526, 9.457], [-14.044, -4.529, 8.095], [-11.34, 0.997, 8.095], [-11.34, -5.911, 8.095], [-8.636, -0.384, 8.095], [-8.636, -7.292, 8.095], [-5.933, -1.766, 8.095], [-5.933, -8.674, 8.095], [-3.23, -3.148, 8.095], [-10.288, 3.148, 8.095], [-12.991, -2.378, 8.095], [-7.584, 1.766, 8.095], [-10.288, -3.76, 8.095], [-4.881, 0.384, 8.095], [-7.584, -5.142, 8.095], [-2.178, -0.997, 8.095], [-4.881, -6.523, 8.095], [-9.462, 4.835, 8.167], [-12.166, -0.691, 8.167], [-6.759, 3.454, 8.167], [-9.462, -2.072, 8.167], [-4.055, 2.072, 8.167], [-6.759, -3.454, 8.167], [-1.352, 0.691, 8.167], [-4.055, -4.835, 8.167], [-12.166, -4.145, 8.167], [-9.462, 1.382, 8.167], [-9.462, -5.526, 8.167], [-6.759, 0.0, 8.167], [-6.759, -6.908, 8.167], [-4.055, -1.382, 8.167], [-4.055, -8.289, 8.167], [-1.352, -2.763, 8.167], [-8.11, 4.145, 7.034], [-10.814, -1.382, 7.034], [-5.407, 2.763, 7.034], [-8.11, -2.763, 7.034], [-2.704, 1.382, 7.034], [-5.407, -4.145, 7.034], [0.0, 0.0, 7.034], [-2.704, -5.526, 7.034]]}}, {"contact_thickness": "12 planes", "contact_strains": [-0.0154, -0.0328], "area_A2": 149.4, "weight": 0.5, "values": {"electron_barrier_eV": 1.206, "hole_barrier_eV": 1.031, "work_function_of_slab_underside_eV": 5.477, "vacuum_level_change_on_adding_sheet_eV": -0.253, "rigid_work_of_separation_J_per_m2": 0.532, "spacing_between_outer_planes_A": 2.019}, "largest_force_eV_per_A": 0.029, "structure_from_learned_potential": {"cell_A": [[-10.814, 5.526, 0.0], [-5.407, -11.052, 0.0], [0.0, 0.0, 29.543]], "symbols": ["S", "S", "Pd", "Pd", "S", "S", "S", "S", "Pd", "Pd", "S", "S", "S", "S", "Pd", "Pd", "S", "S", "S", "S", "Pd", "Pd", "S", "S", "S", "S", "Pd", "Pd", "S", "S", "O", "O", "O", "O", "O", "O", "O", "O", "O", "O", "O", "O", "O", "O", "O", "O", "O", "O", "O", "O", "O", "O", "O", "O", "Ru", "Ru", "Ru", "Ru", "Ru", "Ru", "Ru", "Ru", "Ru", "Ru", "Ru", "Ru", "Ru", "Ru", "Ru", "Ru", "O", "O", "O", "O", "O", "O", "O", "O", "O", "O", "O", "O", "O", "O", "O", "O", "O", "O", "O", "O", "O", "O", "O", "O", "O", "O", "O", "O", "O", "O", "O", "O", "Ru", "Ru", "Ru", "Ru", "Ru", "Ru", "Ru", "Ru", "Ru", "Ru", "Ru", "Ru", "Ru", "Ru", "Ru", "Ru", "O", "O", "O", "O", "O", "O", "O", "O", "O", "O", "O", "O", "O", "O", "O", "O", "O", "O", "O", "O", "O", "O", "O", "O", "O", "O", "O", "O", "O", "O", "O", "O", "Ru", "Ru", "Ru", "Ru", "Ru", "Ru", "Ru", "Ru", "Ru", "Ru", "Ru", "Ru", "Ru", "Ru", "Ru", "Ru", "O", "O", "O", "O", "O", "O", "O", "O", "O", "O", "O", "O", "O", "O", "O", "O", "O", "O", "O", "O", "O", "O", "O", "O", "O", "O", "O", "O", "O", "O", "O", "O", "Ru", "Ru", "Ru", "Ru", "Ru", "Ru", "Ru", "Ru", "Ru", "Ru", "Ru", "Ru", "Ru", "Ru", "Ru", "Ru", "O", "O", "O", "O", "O", "O", "O", "O"], "positions_A": [[-19.59, -1.402, 21.703], [-18.039, 1.262, 22.111], [-17.362, -0.843, 21.432], [-14.627, 1.924, 21.833], [-16.743, 2.578, 21.197], [-15.166, -0.222, 21.156], [-19.571, 3.992, 22.271], [-17.895, 6.844, 22.543], [-17.391, 4.675, 21.822], [-14.683, 7.419, 21.442], [-16.91, 7.91, 20.987], [-15.237, 5.214, 21.094], [-14.057, -1.46, 22.401], [-12.455, 1.314, 22.392], [-11.954, -0.815, 21.649], [-9.208, 1.958, 21.836], [-11.364, 2.568, 21.105], [-9.785, -0.152, 21.113], [-14.072, 4.1, 22.422], [-12.53, 6.908, 22.22], [-11.931, 4.711, 21.751], [-9.19, 7.448, 21.711], [-11.312, 8.036, 20.967], [-9.736, 5.262, 21.237], [-8.533, 4.105, 22.476], [-6.987, 6.81, 22.178], [-6.548, 4.658, 21.391], [-3.863, 7.477, 21.231], [-6.082, 8.094, 20.787], [-4.456, 5.365, 20.366], [-10.818, -1.404, 18.91], [-8.112, 4.122, 18.973], [-8.122, -2.768, 19.004], [-5.358, 2.872, 18.91], [-5.429, -4.228, 18.929], [-2.706, 1.391, 18.974], [-2.645, -5.441, 18.959], [-0.01, 0.009, 18.941], [-11.323, 1.022, 17.79], [-14.044, -4.501, 17.828], [-8.635, -0.372, 17.813], [-11.391, -5.869, 17.761], [-5.943, -1.757, 17.832], [-8.612, -7.289, 17.788], [-3.232, -3.109, 17.819], [-5.94, -8.656, 17.781], [-13.001, -2.381, 17.808], [-10.268, 3.117, 17.806], [-10.282, -3.793, 17.802], [-7.56, 1.737, 17.832], [-7.592, -5.188, 17.844], [-4.883, 0.371, 17.811], [-4.859, -6.55, 17.821], [-2.175, -1.028, 17.826], [-12.17, -0.678, 17.793], [-9.455, 4.834, 17.81], [-9.452, -2.09, 17.796], [-6.775, 3.471, 17.778], [-6.78, -3.477, 17.82], [-4.04, 2.07, 17.782], [-4.036, -4.827, 17.808], [-1.366, 0.689, 17.819], [-9.445, 1.376, 17.683], [-12.167, -4.118, 17.686], [-6.758, -0.013, 17.683], [-9.487, -5.564, 17.818], [-4.06, -1.374, 17.691], [-6.747, -6.909, 17.679], [-1.34, -2.767, 17.698], [-4.059, -8.294, 17.68], [-10.814, -1.382, 16.495], [-8.11, 4.145, 16.495], [-8.11, -2.763, 16.495], [-5.407, 2.763, 16.495], [-5.407, -4.145, 16.495], [-2.704, 1.382, 16.495], [-2.704, -5.526, 16.495], [0.0, 0.0, 16.495], [-12.166, -4.145, 15.809], [-9.462, 1.382, 15.809], [-9.462, -5.526, 15.809], [-6.759, 0.0, 15.809], [-6.759, -6.908, 15.809], [-4.055, -1.382, 15.809], [-4.055, -8.289, 15.809], [-1.352, -2.763, 15.809], [-12.692, -1.766, 14.552], [-9.988, 3.76, 14.552], [-9.988, -3.148, 14.552], [-7.285, 2.378, 14.552], [-7.285, -4.529, 14.552], [-4.581, 0.997, 14.552], [-4.581, -5.911, 14.552], [-1.878, -0.384, 14.552], [-14.343, -5.142, 14.552], [-11.64, 0.384, 14.552], [-11.64, -6.523, 14.552], [-8.936, -0.997, 14.552], [-8.936, -7.905, 14.552], [-6.233, -2.378, 14.552], [-6.233, -9.286, 14.552], [-3.529, -3.76, 14.552], [-13.518, -3.454, 14.557], [-10.814, 2.072, 14.557], [-10.814, -4.835, 14.557], [-8.11, 0.691, 14.557], [-8.11, -6.217, 14.557], [-5.407, -0.691, 14.557], [-5.407, -7.598, 14.557], [-2.704, -2.072, 14.557], [-10.814, -1.382, 14.557], [-8.11, 4.145, 14.557], [-8.11, -2.763, 14.557], [-5.407, 2.763, 14.557], [-5.407, -4.145, 14.557], [-2.704, 1.382, 14.557], [-2.704, -5.526, 14.557], [0.0, 0.0, 14.557], [-12.166, -4.145, 13.297], [-9.462, 1.382, 13.297], [-9.462, -5.526, 13.297], [-6.759, 0.0, 13.297], [-6.759, -6.908, 13.297], [-4.055, -1.382, 13.297], [-4.055, -8.289, 13.297], [-1.352, -2.763, 13.297], [-8.11, 4.145, 12.609], [-10.814, -1.382, 12.609], [-5.407, 2.763, 12.609], [-8.11, -2.763, 12.609], [-2.704, 1.382, 12.609], [-5.407, -4.145, 12.609], [0.0, 0.0, 12.609], [-2.704, -5.526, 12.609], [-14.044, -4.529, 11.354], [-11.34, 0.997, 11.354], [-11.34, -5.911, 11.354], [-8.636, -0.384, 11.354], [-8.636, -7.292, 11.354], [-5.933, -1.766, 11.354], [-5.933, -8.674, 11.354], [-3.23, -3.148, 11.354], [-10.288, 3.148, 11.354], [-12.991, -2.378, 11.354], [-7.584, 1.766, 11.354], [-10.288, -3.76, 11.354], [-4.881, 0.384, 11.354], [-7.584, -5.142, 11.354], [-2.178, -0.997, 11.354], [-4.881, -6.523, 11.354], [-9.462, 4.835, 11.348], [-12.166, -0.691, 11.348], [-6.759, 3.454, 11.348], [-9.462, -2.072, 11.348], [-4.055, 2.072, 11.348], [-6.759, -3.454, 11.348], [-1.352, 0.691, 11.348], [-4.055, -4.835, 11.348], [-12.166, -4.145, 11.348], [-9.462, 1.382, 11.348], [-9.462, -5.526, 11.348], [-6.759, 0.0, 11.348], [-6.759, -6.908, 11.348], [-4.055, -1.382, 11.348], [-4.055, -8.289, 11.348], [-1.352, -2.763, 11.348], [-8.11, 4.145, 10.073], [-10.814, -1.382, 10.073], [-5.407, 2.763, 10.073], [-8.11, -2.763, 10.073], [-2.704, 1.382, 10.073], [-5.407, -4.145, 10.073], [0.0, 0.0, 10.073], [-2.704, -5.526, 10.073], [-9.462, 1.382, 9.431], [-12.166, -4.145, 9.431], [-6.759, 0.0, 9.431], [-9.462, -5.526, 9.431], [-4.055, -1.382, 9.431], [-6.759, -6.908, 9.431], [-1.352, -2.763, 9.431], [-4.055, -8.289, 9.431], [-9.988, 3.76, 8.082], [-12.692, -1.766, 8.082], [-7.285, 2.378, 8.082], [-9.988, -3.148, 8.082], [-4.581, 0.997, 8.082], [-7.285, -4.529, 8.082], [-1.878, -0.384, 8.082], [-4.581, -5.911, 8.082], [-11.64, 0.384, 8.082], [-14.343, -5.142, 8.082], [-8.936, -0.997, 8.082], [-11.64, -6.523, 8.082], [-6.233, -2.378, 8.082], [-8.936, -7.905, 8.082], [-3.529, -3.76, 8.082], [-6.233, -9.286, 8.082], [-10.814, 2.072, 8.149], [-13.518, -3.454, 8.149], [-8.11, 0.691, 8.149], [-10.814, -4.835, 8.149], [-5.407, -0.691, 8.149], [-8.11, -6.217, 8.149], [-2.704, -2.072, 8.149], [-5.407, -7.598, 8.149], [-8.11, 4.145, 8.149], [-10.814, -1.382, 8.149], [-5.407, 2.763, 8.149], [-8.11, -2.763, 8.149], [-2.704, 1.382, 8.149], [-5.407, -4.145, 8.149], [0.0, 0.0, 8.149], [-2.704, -5.526, 8.149], [-9.462, 1.382, 7.0], [-12.166, -4.145, 7.0], [-6.759, 0.0, 7.0], [-9.462, -5.526, 7.0], [-4.055, -1.382, 7.0], [-6.759, -6.908, 7.0], [-1.352, -2.763, 7.0], [-4.055, -8.289, 7.0]]}, "structure_after_dft": {"cell_A": [[-10.814, 5.526, 0.0], [-5.407, -11.052, 0.0], [0.0, 0.0, 29.543]], "symbols": ["S", "S", "Pd", "Pd", "S", "S", "S", "S", "Pd", "Pd", "S", "S", "S", "S", "Pd", "Pd", "S", "S", "S", "S", "Pd", "Pd", "S", "S", "S", "S", "Pd", "Pd", "S", "S", "O", "O", "O", "O", "O", "O", "O", "O", "O", "O", "O", "O", "O", "O", "O", "O", "O", "O", "O", "O", "O", "O", "O", "O", "Ru", "Ru", "Ru", "Ru", "Ru", "Ru", "Ru", "Ru", "Ru", "Ru", "Ru", "Ru", "Ru", "Ru", "Ru", "Ru", "O", "O", "O", "O", "O", "O", "O", "O", "O", "O", "O", "O", "O", "O", "O", "O", "O", "O", "O", "O", "O", "O", "O", "O", "O", "O", "O", "O", "O", "O", "O", "O", "Ru", "Ru", "Ru", "Ru", "Ru", "Ru", "Ru", "Ru", "Ru", "Ru", "Ru", "Ru", "Ru", "Ru", "Ru", "Ru", "O", "O", "O", "O", "O", "O", "O", "O", "O", "O", "O", "O", "O", "O", "O", "O", "O", "O", "O", "O", "O", "O", "O", "O", "O", "O", "O", "O", "O", "O", "O", "O", "Ru", "Ru", "Ru", "Ru", "Ru", "Ru", "Ru", "Ru", "Ru", "Ru", "Ru", "Ru", "Ru", "Ru", "Ru", "Ru", "O", "O", "O", "O", "O", "O", "O", "O", "O", "O", "O", "O", "O", "O", "O", "O", "O", "O", "O", "O", "O", "O", "O", "O", "O", "O", "O", "O", "O", "O", "O", "O", "Ru", "Ru", "Ru", "Ru", "Ru", "Ru", "Ru", "Ru", "Ru", "Ru", "Ru", "Ru", "Ru", "Ru", "Ru", "Ru", "O", "O", "O", "O", "O", "O", "O", "O"], "positions_A": [[-19.751, -1.442, 21.818], [-18.216, 1.231, 22.203], [-17.538, -0.872, 21.519], [-14.785, 1.899, 21.782], [-16.931, 2.542, 21.243], [-15.371, -0.235, 21.129], [-19.763, 3.989, 22.258], [-18.09, 6.812, 22.518], [-17.569, 4.65, 21.841], [-14.842, 7.388, 21.487], [-17.062, 7.875, 21.012], [-15.422, 5.194, 21.098], [-14.17, -1.473, 22.297], [-12.589, 1.289, 22.204], [-12.098, -0.841, 21.459], [-9.364, 1.941, 21.714], [-11.517, 2.571, 20.924], [-9.902, -0.172, 21.005], [-14.213, 4.054, 22.37], [-12.69, 6.855, 22.268], [-12.084, 4.683, 21.688], [-9.341, 7.44, 21.687], [-11.483, 8.023, 21.026], [-9.892, 5.265, 21.218], [-8.71, 4.068, 22.44], [-7.136, 6.795, 22.096], [-6.715, 4.631, 21.368], [-4.016, 7.433, 21.25], [-6.216, 8.028, 20.66], [-4.574, 5.304, 20.449], [-10.826, -1.418, 18.829], [-8.116, 4.129, 19.069], [-8.123, -2.769, 19.088], [-5.361, 2.844, 18.84], [-5.41, -4.171, 18.838], [-2.717, 1.379, 19.095], [-2.649, -5.471, 19.07], [-0.02, -0.006, 18.831], [-11.333, 1.017, 17.77], [-14.045, -4.498, 17.813], [-8.633, -0.372, 17.788], [-11.384, -5.873, 17.756], [-5.952, -1.753, 17.807], [-8.624, -7.283, 17.778], [-3.223, -3.119, 17.802], [-5.952, -8.656, 17.779], [-13.007, -2.374, 17.768], [-10.261, 3.123, 17.783], [-10.273, -3.787, 17.783], [-7.566, 1.746, 17.803], [-7.597, -5.177, 17.827], [-4.873, 0.37, 17.784], [-4.863, -6.543, 17.81], [-2.184, -1.024, 17.809], [-12.201, -0.662, 17.794], [-9.417, 4.82, 17.811], [-9.416, -2.105, 17.796], [-6.795, 3.485, 17.785], [-6.817, -3.452, 17.822], [-4.002, 2.053, 17.806], [-3.995, -4.849, 17.821], [-1.42, 0.711, 17.828], [-9.45, 1.375, 17.674], [-12.164, -4.112, 17.692], [-6.754, -0.002, 17.667], [-9.485, -5.552, 17.758], [-4.064, -1.382, 17.683], [-6.756, -6.907, 17.673], [-1.337, -2.763, 17.704], [-4.065, -8.289, 17.667], [-10.814, -1.382, 16.488], [-8.11, 4.145, 16.488], [-8.11, -2.763, 16.488], [-5.407, 2.763, 16.488], [-5.407, -4.145, 16.488], [-2.704, 1.382, 16.488], [-2.704, -5.526, 16.488], [0.0, 0.0, 16.488], [-12.166, -4.145, 15.805], [-9.462, 1.382, 15.805], [-9.462, -5.526, 15.805], [-6.759, 0.0, 15.805], [-6.759, -6.908, 15.805], [-4.055, -1.382, 15.805], [-4.055, -8.289, 15.805], [-1.352, -2.763, 15.805], [-12.692, -1.766, 14.555], [-9.988, 3.76, 14.555], [-9.988, -3.148, 14.555], [-7.285, 2.378, 14.555], [-7.285, -4.529, 14.555], [-4.581, 0.997, 14.555], [-4.581, -5.911, 14.555], [-1.878, -0.384, 14.555], [-14.343, -5.142, 14.555], [-11.64, 0.384, 14.555], [-11.64, -6.523, 14.555], [-8.936, -0.997, 14.555], [-8.936, -7.905, 14.555], [-6.233, -2.378, 14.555], [-6.233, -9.286, 14.555], [-3.529, -3.76, 14.555], [-13.518, -3.454, 14.554], [-10.814, 2.072, 14.554], [-10.814, -4.835, 14.554], [-8.11, 0.691, 14.554], [-8.11, -6.217, 14.554], [-5.407, -0.691, 14.554], [-5.407, -7.598, 14.554], [-2.704, -2.072, 14.554], [-10.814, -1.382, 14.554], [-8.11, 4.145, 14.554], [-8.11, -2.763, 14.554], [-5.407, 2.763, 14.554], [-5.407, -4.145, 14.554], [-2.704, 1.382, 14.554], [-2.704, -5.526, 14.554], [0.0, 0.0, 14.554], [-12.166, -4.145, 13.297], [-9.462, 1.382, 13.297], [-9.462, -5.526, 13.297], [-6.759, 0.0, 13.297], [-6.759, -6.908, 13.297], [-4.055, -1.382, 13.297], [-4.055, -8.289, 13.297], [-1.352, -2.763, 13.297], [-8.11, 4.145, 12.614], [-10.814, -1.382, 12.614], [-5.407, 2.763, 12.614], [-8.11, -2.763, 12.614], [-2.704, 1.382, 12.614], [-5.407, -4.145, 12.614], [0.0, 0.0, 12.614], [-2.704, -5.526, 12.614], [-14.044, -4.529, 11.356], [-11.34, 0.997, 11.356], [-11.34, -5.911, 11.356], [-8.636, -0.384, 11.356], [-8.636, -7.292, 11.356], [-5.933, -1.766, 11.356], [-5.933, -8.674, 11.356], [-3.23, -3.148, 11.356], [-10.288, 3.148, 11.356], [-12.991, -2.378, 11.356], [-7.584, 1.766, 11.356], [-10.288, -3.76, 11.356], [-4.881, 0.384, 11.356], [-7.584, -5.142, 11.356], [-2.178, -0.997, 11.356], [-4.881, -6.523, 11.356], [-9.462, 4.835, 11.353], [-12.166, -0.691, 11.353], [-6.759, 3.454, 11.353], [-9.462, -2.072, 11.353], [-4.055, 2.072, 11.353], [-6.759, -3.454, 11.353], [-1.352, 0.691, 11.353], [-4.055, -4.835, 11.353], [-12.166, -4.145, 11.353], [-9.462, 1.382, 11.353], [-9.462, -5.526, 11.353], [-6.759, 0.0, 11.353], [-6.759, -6.908, 11.353], [-4.055, -1.382, 11.353], [-4.055, -8.289, 11.353], [-1.352, -2.763, 11.353], [-8.11, 4.145, 10.076], [-10.814, -1.382, 10.076], [-5.407, 2.763, 10.076], [-8.11, -2.763, 10.076], [-2.704, 1.382, 10.076], [-5.407, -4.145, 10.076], [0.0, 0.0, 10.076], [-2.704, -5.526, 10.076], [-9.462, 1.382, 9.451], [-12.166, -4.145, 9.451], [-6.759, 0.0, 9.451], [-9.462, -5.526, 9.451], [-4.055, -1.382, 9.451], [-6.759, -6.908, 9.451], [-1.352, -2.763, 9.451], [-4.055, -8.289, 9.451], [-9.988, 3.76, 8.092], [-12.692, -1.766, 8.092], [-7.285, 2.378, 8.092], [-9.988, -3.148, 8.092], [-4.581, 0.997, 8.092], [-7.285, -4.529, 8.092], [-1.878, -0.384, 8.092], [-4.581, -5.911, 8.092], [-11.64, 0.384, 8.092], [-14.343, -5.142, 8.092], [-8.936, -0.997, 8.092], [-11.64, -6.523, 8.092], [-6.233, -2.378, 8.092], [-8.936, -7.905, 8.092], [-3.529, -3.76, 8.092], [-6.233, -9.286, 8.092], [-10.814, 2.072, 8.167], [-13.518, -3.454, 8.167], [-8.11, 0.691, 8.167], [-10.814, -4.835, 8.167], [-5.407, -0.691, 8.167], [-8.11, -6.217, 8.167], [-2.704, -2.072, 8.167], [-5.407, -7.598, 8.167], [-8.11, 4.145, 8.167], [-10.814, -1.382, 8.167], [-5.407, 2.763, 8.167], [-8.11, -2.763, 8.167], [-2.704, 1.382, 8.167], [-5.407, -4.145, 8.167], [0.0, 0.0, 8.167], [-2.704, -5.526, 8.167], [-9.462, 1.382, 7.033], [-12.166, -4.145, 7.033], [-6.759, 0.0, 7.033], [-9.462, -5.526, 7.033], [-4.055, -1.382, 7.033], [-6.759, -6.908, 7.033], [-1.352, -2.763, 7.033], [-4.055, -8.289, 7.033]]}}], "notes_on_the_results": {"notes": ["in the first cell, the atoms of the sheet's lowest plane lie from 1.47 to 2.29 Å over the contact's top plane, and the barriers are means over places that differ by up to 0.26 eV", "in the second cell, the atoms of the sheet's lowest plane lie from 1.49 to 2.29 Å over the contact's top plane, and the barriers are means over places that differ by up to 0.25 eV"]}, "run_times": ["starting structure from the learned potential PET-MAD, 2 runs (174 to 222 atoms): 175 to 205 s each on 16 vCPUs (AMD EPYC, Intel Xeon).", "r²SCAN+rVV10 relaxation in our DFT code, 2 runs (174 to 222 atoms): 2,182 to 2,271 s each on 60 vCPUs (AMD EPYC).", "r²SCAN+rVV10 single point in our DFT code, 2 runs (174 to 222 atoms): 461 to 501 s each on 60 vCPUs (AMD EPYC).", "r²SCAN+rVV10 single points on the whole and its two parts in our DFT code, 2 runs (174 to 222 atoms): 462 to 564 s each on 60 vCPUs (AMD EPYC, Intel Xeon)."]}